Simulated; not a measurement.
{"formula": "Cd2(SO4)(OH)2", "space_group": "C2/c", "property": "point defect", "of": {"defect": "V on Cd's site"}, "method": {"name": "r²SCAN supercell at one k-point, searched from several starting structures in PBEsol, relaxed in VASP, given its energies by single points in our DFT code, corrected for its size, and set against HSE06's band edges", "program": "VASP 6.6.1 for the supercells' structures, with our DFT code for their energies, our DFT code for the band edges and the permittivity, and pydefect 0.10.1 for the correction", "known_error": "Twenty-nine levels of Ti to Cu, nearly all in tetrahedral semiconductors, were 0.2 eV from measured ones on average, but both in gaps of over 3.5 eV were 0.8 too high; formation energies were 0.5 eV off for Schottky and Frenkel pairs, nearly all in halides, and a like calculation of neutral oxygen vacancies was 0.8 eV off. All those tests but the oxygen vacancies' had VASP's energies for the supercells, and not our DFT code's. The cells weren't relaxed again in our DFT code, which would usually change the energies only slightly. A capture's relaxation and emission peak are more sensitive to that."}, "notes": ["Charges from +3 to −1 were calculated, in a supercell of 88 atoms whose images lie 10.1 Å apart. There, at one mean-value k-point, away from Γ, VASP relaxed 27 defect structures with PBEsol, and then, with r²SCAN, the best at each charge that the defect held. A relaxation stops, often at its first step in the second functional, once it is predicted to gain under 4 meV more in the first or 8 meV in the second, and that gain is counted. One that runs out of steps may have up to 50 meV left. The size correction (after Kumagai and Oba) uses a static permittivity of 7.0 to 8.1 by axis.", "The remaining notes are on the crystal's structure and ground state.", "The gap in r²SCAN is typically 20 to 30% too narrow, by our tests."], "caution": "Some of these results are doubtful; see the notes after them.", "structure": {"cell": {"a": 11.602, "b": 7.753, "c": 6.485, "beta": 116.74}, "sites": [["Cd", "8f", 0.2487, 0.0974, 0.1866], ["H", "8f", 0.0904, 0.1398, 0.6931], ["S", "4e", 0, 0.3132, 0.25], ["O", "8f", 0.0417, 0.2056, 0.108], ["O", "8f", 0.1093, 0.4248, 0.4058], ["O", "8f", 0.1816, 0.1335, 0.7995]], "relaxed_in": "r²SCAN", "starting_structure": "a calculated one from the Materials Project"}, "values": {"host_band_gap_eV": 4.57, "stable_charges": [3, 2, 1, 0], "transition_levels": [{"charges": "+3/+2", "above_valence_band_eV": 0.05, "below_conduction_band_eV": 4.52}, {"charges": "+2/+1", "above_valence_band_eV": 1.32, "below_conduction_band_eV": 3.25}, {"charges": "+1/0", "above_valence_band_eV": 3.47, "below_conduction_band_eV": 1.1}], "formation_energy_with_fermi_level_at_valence_band_top_eV": {"+3": -2.76, "+2": -2.71, "+1": -1.39, "0": 2.08}, "formation_energy_with_fermi_level_in_mid_gap_eV": 0.9, "growth_for_these_energies": {"favours_the_defect": "most", "chemical_potentials_from_elements_at_0_K_eV": {"V": -4.4, "Cd": -0.99}, "in_equilibrium_with": ["H₂ gas at 1000 K and 1 bar", "solid CdSO₄·H₂O from the Materials Project", "solid CdSO₄ from the Materials Project", "solid Cd₂V₂O₇ from the Materials Project"]}, "unpaired_electrons": {"+3": 0, "+2": 1, "+1": 2, "0": 3}, "capture_of_a_carrier": {"charge_before": 2, "captures": "electron", "zero_phonon_line_eV": 3.25, "relaxation_energy_eV": 1.22, "mean_phonon_energy_meV": 101, "huang_rhys_factor": null, "classical_barrier_to_nonradiative_capture_eV": null, "emission_peak_if_radiative_eV": 2.03, "emission_width_at_300_K_eV": 0.84}}, "ground_state": {"method": "r²SCAN", "program": "our DFT code", "energy_above_hull_meV_per_atom": 0, "magnetic_order": "none"}, "notes_on_the_results": {"notes": ["Aligned by the mean electrostatic potential, HSE06's valence-band top lies 0.79 eV below r²SCAN's, and its conduction-band bottom 0.43 eV above r²SCAN's, whose gap is 3.35 eV with the supercell's settings. Unless it is said below, a deep level stays put while those edges move, so its depth changes by that edge's shift.", "The formation energies and levels are from single points in our DFT code with r²SCAN, at the same k-point, on the structures that VASP relaxed: the perfect cell's and the defect's at charges of +3, +2, +1 and 0. The elements' energies are our DFT code's too, as the chemical potentials are. The structures, the spins, the orbitals that decide which states count and the relaxation that follows a capture are VASP's. So are r²SCAN's own gap and band edges above, and the energy by which the perfect crystal traps a carrier, which therefore compares only roughly with the energies here. Any other structure's energy is VASP's, plus the two codes' difference at the nearest of those charges.", "At a charge of +3, it has 6 O at 1.84 to 2.02 Å and 2 H at 2.40 to 2.46 Å, where Cd had 6 O at 2.20 to 2.41 Å and 2 H at 2.62 Å. At a charge of +2, with one unpaired electron and 88% of the atoms' spin on one V, it has 6 O at 1.86 to 2.26 Å and 2 H at 2.38 to 2.45 Å, where Cd had 6 O at 2.20 to 2.41 Å and 2 H at 2.62 Å. At a charge of +1, with two unpaired electrons and 95% of the atoms' spin on one V, it has 6 O at 1.99 to 2.20 Å and 2 H at 2.48 Å, where Cd had 6 O at 2.20 to 2.41 Å and 2 H at 2.62 Å. At a charge of 0, with three unpaired electrons and 97% of the atoms' spin on one V, it has 6 O at 2.13 to 2.24 Å and 2 H at 2.57 Å, where Cd had 6 O at 2.20 to 2.41 Å and 2 H at 2.62 Å.", "At a charge of +2 the defect can capture an electron from the conduction-band bottom, which frees 3.25 eV. The atoms then move, by 3.1 amu^½ Å in mass-weighted distance, and give 1.22 eV to phonons, so the emission peaks at 2.03 eV. Of that relaxation, 0.37 eV is the correction for the cell's size, mostly for the ions' polarisation beyond it. The motion and its forces are only those within the cell. By the forces that set off that motion, the phonons' mean energy is 101 meV. That makes the band 0.83 eV wide at half its height in the cold, and 0.84 eV at 300 K. The classical barrier to capture and the Huang–Rhys factor are too sensitive to the small forces that were left on the initial structure to be given. Any error in HSE06's gap passes into these energies. Stiff modes rule the phonons' mean energy, and far softer ones the atoms' motion, so a Huang–Rhys factor made from that energy couldn't be trusted. This isn't the light of a transition within V's own d or f shells, which wasn't calculated. In our tests in GaN, this method's emission peaks were 0.15 to 0.9 eV too low.", "At a charge of +3 at least one starting structure didn't settle, or rearranged the whole cell, and is left out. Where V has a partly filled d or f shell, its levels are less sure, since r²SCAN misplaces such a shell. That near the valence-band top, and at so high a charge, (+3/+2) may not lie in the gap at all, given the error of the correction for the cell's size.", "H₂ and O₂ are taken as no richer than at 1000 K and 1 bar, and all else is at 0 K. With the Fermi level less than 1.39 eV above the valence-band top its energy is below zero, so it would form until it had pushed the Fermi level back.", "The size correction reaches 1.9 eV, so the energy at a charge of +3 is less sure. The level (+3/+2) lies inside r²SCAN's own valence band, and would leave the gap if it moved with that edge to HSE06's. By this method, the last hole at a charge of +3 is bound hardly more deeply, if at all, than one that traps itself in the perfect crystal, which gains 0.66 eV with its self-interaction avoided. So it may belong or pass to the host, and that charge may not be stable. Only the nearest neighbours are listed, so longer bonds may be left out. HSE06 often makes so wide a gap too narrow, by a few tenths of an eV or, in the widest, by over 2 eV, so levels may lie further from one edge or both than is given, and one just inside the true gap may be missed. The edges' error also passes into the formation energies of charged states, and of those with a shallow or localised carrier."]}, "run_times": {"this_property": ["Our DFT code, r²SCAN single point (22 atoms, 36 k-points): 15 s on 4 vCPUs (Intel Xeon).", "Our DFT code, HSE06 single point with band energies (22 atoms, 3×3×3 k-mesh, bands at 1 k-point): 52 s on 16 vCPUs (AMD EPYC).", "Our DFT code, r²SCAN single point with band energies (22 atoms, 75 k-points, bands at 4 k-points): 21 s on 4 vCPUs (Intel Xeon).", "Our DFT code, r²SCAN DFPT Γ-point phonons, permittivity and Born charges with their ground state (22 atoms, 36 k-points, further k-points of its own for the field's response): 46 s on 16 vCPUs (AMD EPYC).", "pydefect, finite-size charge corrections, 29 runs: 2 to 3 s each on 4 vCPUs, summing to 64 s.", "Our DFT code, r²SCAN single point, 5 runs (88 atoms, 1 k-point): from 49 s (charged cell) to 2.9 min (spin-polarised, charged cell) on 4 vCPUs (Intel Xeon), summing to 10 min.", "Its runs, timed or not, include those on the perfect crystal, and any on an element, but not those behind its hull of competing phases."]}}